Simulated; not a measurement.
{"film": "amorphous In–Ga–Zn oxide (In:Ga:Zn = 4:2:3)", "defect": "one added H", "method": "Plane-wave PAW DFT in VASP 6.6.1, with the potentials In_d, Ga_d_GW, Zn, O and H, at 450 eV, in a periodic amorphous cell of about 72 metal atoms, made self-consistent at the one k-point (¼, ¼, ¼). Each run begins with a rough one in PBEsol, which in a charged cell gives a BRMIX warning, as it starts from neutral atoms. Every run is a single point at a structure that r²SCAN relaxed in our DFT code, in a cell that a learned potential had quenched. A defect's structure is a minimum from a search about one site. It needn't be the lowest there, nor its charge the stable one. The cell has one defect for about 100 O, and a uniform background cancels any charge. Its O are matched to the perfect film's by the least movement, which also names any vacant site, and a distance from the defect is from the nearest of that site and its H. The O K edge is the absorption of X-rays by one O's 1s electron, in the dipole approximation, as the mean of three polarisations. The cell is made self-consistent, without spin, with a whole 1s electron or half of one taken from that O and from the cell, in the meta-GGA r²SCAN or LAK. With that density held, the empty levels are found at four special k-points. A line's energy is its level, plus the cost in total energy of the whole hole in the same functional, plus one constant for each method, which puts crystalline ZnO's highest peak at 537.6 eV, the median of seven published spectra, which span 1.1 eV. Lines are Gaussians, 1 eV wide at half height, and there are no vibrations or excitations of a second electron. Everything is for 528 to 548 eV. The edge is where the cross-section first reaches 0.25 Mb, the mean energy is weighted by it, and a peak is a maximum that stands out by 3% of the highest. An initial-state shift is the depth of r²SCAN's 1s level with no hole, less the mean in the perfect cell. For that, the levels of the half of the atoms that lie furthest from the defect are aligned with the perfect cell's. The O is the hydroxyl's, or at a vacancy the one within 4 Å whose level the vacancy changes most, up or down. It's compared with the O at the same site of the perfect film. A film's spectrum would be the mean over all its O. The initial-state shifts aren't corrected for the charged defect's periodic images or background. In, Ga and Zn count as bonded to O within 2.65, 2.35 and 2.5 Å, and to H within 2.45, 2.2 and 2.25, and H to O within 1.3.", "film's_making": "The film is modelled by 6 cubic, periodic and stoichiometric cells of 168 atoms, with no surface and no hydrogen of their own. A learned potential cooled each from a melt, at 10 K/ps from 1,900 to 700 K, at no pressure. 2 more of this film's cells were dropped for beginning to crystallise. r²SCAN relaxed the cells to zero pressure, though a cube keeps a shear stress of about 1 GPa, and aged them: it put a vacancy (neutral, and +2) or a proton at each O, or a hydride beside each metal atom, relaxed, undid that and relaxed again, and kept any form that was over 0.04 eV lower with no O–O or metal–metal bond. A wider search can still find lower ones. A sputtered or ALD film isn't made so, and its structure may differ.", "known_errors": "At three sites in r²SCAN with a whole hole, a 3×3×3 mesh in place of the four k-points changed the cross-section by 1% on average, and moved the edge and peaks by at most 0.1 eV, though a faint peak can come or go. No larger cell was tried, and no second code has repeated a spectrum.", "lab_check": "Six measured peaks of crystalline β-Ga₂O₃, In₂O₃ and Mg(OH)₂ were compared with our nearest ones. On the scale that we had fixed beforehand, from the highest peaks of ZnO and MgO, r²SCAN's with a whole hole were 1.0 eV off on average, or 30% of the peaks' spacing, which misses our bar of 15%. That matched different peaks of MgO, so after seeing the spectra we set the scale here on ZnO alone. On it the miss is 0.5 eV (15%) with a whole hole in either functional, which is no fresh test. Half a hole does as well on the oxides, but gives no separate first peak in the hydroxide. The heights weren't checked, and we found no measured spectrum of a film like these or of a defect.", "series": "O K edges: added H atoms in amorphous In–Ga–Zn oxide (In:Ga:Zn = 4:2:3)", "cell": {"name": "cell 6, site 86", "atoms_with_no_defect": "In32 Ga16 Zn24 O96", "side_Å": 13.03, "film's_density_g/cm³": 6.04}, "charge": "+1", "hydrogen_is": "a hydroxyl", "atoms_within_4_Å_of_the_defect_or_described_below,_by_their_numbers_in_this_cell,_xyz_in_Å": "H 168: 0.00 0.00 0.00; O 121: 0.93 -0.35 -0.08; O 86: -1.53 0.68 0.59; Ga 37: 1.54 -0.31 1.71; Zn 64: 1.84 0.95 -1.18; O 101: 0.97 1.53 2.13; Ga 47: -2.75 -0.60 0.11; O 147: 0.08 -0.99 2.69; In 9: -1.01 1.01 2.74; O 81: 1.43 2.76 -0.47; O 160: -1.16 1.82 -2.34; Zn 53: -2.27 2.20 -0.59; Zn 62: 0.19 3.11 0.96; O 148: 0.21 -3.46 0.23; O 83: 1.67 0.35 -3.04; O 151: 2.45 -2.16 1.40; In 18: -0.89 -2.82 2.06; O 145: -3.08 -0.92 -1.66; O 127: -2.67 -2.17 1.11; Ga 36: 1.99 -3.14 -0.11; O 92: 3.31 0.23 2.11; In 19: 0.16 3.38 -2.10; O 138: -1.11 3.82 -0.37", "O": "atom 121", "is": "a hydroxyl's O", "neighbours_(and_how_many_O_each_metal_has)": "Ga at 1.89 Å (5 O), Zn at 1.93 Å (4 O); H at 0.995 Å", "from_the_defect_Å": 0.99, "in_the_perfect_film": "Ga at 1.85 Å (5 O), Zn at 1.89 Å (4 O), Ga at 1.89 Å (4 O)", "moved_from_there_Å": 0.56, "initial-state_shift_in_r²SCAN_eV": 0.68, "of_which_the_change_from_the_perfect_film_eV": 0.63, "absorption_in_the_perfect_film": {"cross-section_in_Mb_at_every_0.5_eV_from_528_eV": {"r²SCAN, whole hole": "0.00 0.00 0.00 0.00 0.00 0.00 0.01 0.05 0.13 0.22 0.34 0.51 0.71 0.91 0.99 0.98 0.93 0.84 0.85 0.97 1.11 1.11 0.98 0.77 0.61 0.55 0.51 0.45 0.38 0.32 0.28 0.27 0.26 0.25 0.27 0.30 0.33 0.34 0.33 0.33 0.31", "r²SCAN, half a hole": "0.00 0.00 0.00 0.00 0.00 0.01 0.04 0.09 0.15 0.22 0.31 0.39 0.52 0.69 0.86 0.98 0.95 0.82 0.78 0.97 1.27 1.48 1.39 1.11 0.93 0.85 0.75 0.63 0.50 0.42 0.39 0.36 0.32 0.33 0.36 0.37 0.37 0.37 0.37 0.35 0.34", "LAK, whole hole": "0.00 0.00 0.00 0.00 0.00 0.00 0.02 0.06 0.14 0.23 0.36 0.53 0.71 0.91 0.98 0.96 0.89 0.81 0.81 0.95 1.07 1.06 0.92 0.73 0.59 0.54 0.49 0.44 0.38 0.31 0.28 0.26 0.25 0.25 0.27 0.30 0.32 0.32 0.31 0.31 0.30"}, "peaks_in_eV_(and_Mb)": {"r²SCAN, whole hole": "535.1 (0.99), 538.2 (1.13)", "r²SCAN, half a hole": "535.7 (0.99), 538.6 (1.48)", "LAK, whole hole": "535.0 (0.98), 538.2 (1.09)"}, "edge_eV": {"r²SCAN, whole hole": 532.64, "r²SCAN, half a hole": 532.68, "LAK, whole hole": 532.58}, "mean_energy_eV": {"r²SCAN, whole hole": 538.69, "r²SCAN, half a hole": 539.14, "LAK, whole hole": 538.63}}, "absorption_with_the_defect": {"cross-section_in_Mb_at_every_0.5_eV_from_528_eV": {"r²SCAN, whole hole": "0.00 0.00 0.00 0.00 0.00 0.00 0.00 0.00 0.01 0.03 0.08 0.16 0.26 0.41 0.55 0.75 0.94 0.99 1.02 1.16 1.33 1.44 1.48 1.36 1.08 0.85 0.69 0.56 0.50 0.46 0.41 0.35 0.32 0.30 0.26 0.22 0.23 0.26 0.28 0.28 0.28", "r²SCAN, half a hole": "0.00 0.00 0.00 0.00 0.00 0.00 0.00 0.01 0.02 0.05 0.10 0.15 0.23 0.29 0.37 0.53 0.69 0.77 0.80 0.83 0.86 0.93 1.20 1.53 1.57 1.48 1.38 1.26 1.02 0.77 0.62 0.53 0.48 0.40 0.32 0.31 0.33 0.34 0.32 0.31 0.31", "LAK, whole hole": "0.00 0.00 0.00 0.00 0.00 0.00 0.00 0.00 0.01 0.03 0.07 0.15 0.26 0.42 0.55 0.74 0.93 1.00 1.03 1.15 1.31 1.41 1.41 1.29 1.05 0.84 0.69 0.56 0.49 0.46 0.41 0.35 0.32 0.30 0.27 0.22 0.22 0.24 0.26 0.28 0.27"}, "peaks_in_eV_(and_Mb)": {"r²SCAN, whole hole": "538.9 (1.48)", "r²SCAN, half a hole": "539.8 (1.59)", "LAK, whole hole": "538.8 (1.43)"}, "edge_eV": {"r²SCAN, whole hole": 533.94, "r²SCAN, half a hole": 534.17, "LAK, whole hole": 533.95}, "mean_energy_eV": {"r²SCAN, whole hole": 539.38, "r²SCAN, half a hole": 540.2, "LAK, whole hole": 539.37}}, "change_from_the_perfect_film_eV": {"edge": {"r²SCAN, whole hole": 1.3, "r²SCAN, half a hole": 1.49, "LAK, whole hole": 1.37}, "mean energy": {"r²SCAN, whole hole": 0.7, "r²SCAN, half a hole": 1.06, "LAK, whole hole": 0.74}}, "run_times": ["r²SCAN ground state, with core levels and field gradients, in VASP, 2 runs (168 to 169 atoms): 496 to 1,279 s each on 16 vCPUs (AMD EPYC).", "r²SCAN single point with a core hole, and its absorption at that density, in VASP, 2 runs (168 to 169 atoms): 2,645 to 2,845 s each on 16 vCPUs (AMD EPYC).", "r²SCAN single point with half a core hole, and its absorption at that density, in VASP, 2 runs (168 to 169 atoms): 1,522 to 2,234 s each on 16 vCPUs (AMD EPYC).", "LAK single point with a core hole, and its absorption at that density, in VASP, 2 runs (168 to 169 atoms): 2,079 to 2,131 s each on 16 vCPUs (AMD EPYC, Intel Xeon).", "LAK ground state, with core levels and field gradients, in VASP, 2 runs (168 to 169 atoms): 709 to 721 s each on 16 vCPUs (Intel Xeon)."]}